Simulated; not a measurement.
{"formula": "Yb3TlN", "space_group": "Pm-3m", "property": "plasma frequency and Fermi velocity", "method": {"name": "r²SCAN", "program": "The DFT code and BoltzTraP2 26.3.1", "known_error": "In our tests on 28 metals, its plasma frequencies missed the measured ones by 13% in the median and were mostly too high, most of all in the magnets Fe and FeSn, at 1.7 and 2.6 times the measured."}, "notes": ["BoltzTraP2 interpolated the bands from 440 irreducible k-points. The sums over the Fermi surface are at 300 K, without spin–orbit coupling. The plasma frequency is Drude's, unscreened. All electrons are taken to have one mean free path λ, which isn't calculated. Correlations that make electrons heavier are left out.", "These are the figures of the magnetic order that is given, and can change much with that order.", "The remaining notes are on the crystal's structure and ground state.", "r²SCAN binds trivalent Yb too weakly, by about 0.6 eV for each Yb atom beyond its usual error, and divalent YbCl₂ by 0.4, in our tests against measurement. It also puts Yb's filled 4f levels too high, which narrows the gap of a compound of divalent Yb or closes it."], "caution": "The crystal's structure or ground state is in some doubt; see the notes after the results.", "structure": {"cell": {"a": 4.793}, "sites": [["Yb", "3c", 0, 0.5, 0.5], ["Tl", "1a", 0, 0, 0], ["N", "1b", 0.5, 0.5, 0.5]], "relaxed_in": "r²SCAN", "starting_structure": "a calculated one from the Alexandria database"}, "values": {"plasma_frequency_eV": 2.11, "rms_fermi_velocity_1e5_m_per_s": 1.14, "resistivity_times_mean_free_path_1e-16_ohm_m2": 20.7, "spin_polarisation_of_current_percent": 28}, "ground_state": {"method": "r²SCAN", "program": "dft", "energy_above_hull_meV_per_atom": 0, "magnetic_order": "ferromagnetic"}, "notes_on_the_results": {"notes": ["The mean plasma frequency is 1.68 eV for the majority spin and 1.27 eV for the minority spin, which add in squares. In these sums the two spins have 0.18 and 2.70 states per eV and atom, with root-mean-square velocities of 3.63 and 0.71 × 10⁵ m/s. With one relaxation time, the current's spin polarisation is 28%, in favour of the majority spin.", "The remaining notes are on the crystal's structure and ground state.", "DFT often gives a metal weak moments that the real one lacks, so this one's may not be real.", "Spin–orbit coupling takes the ground state's density of states at the Fermi level from 2.39 to 3.85 per eV per atom. So large a change may come from a sharp peak, and is then unreliable.", "Spin–orbit coupling takes the ground state's largest spin moment from 0.43 to 0.29 μB."]}, "run_times": {"this_property": ["r²SCAN single point with band energies, 2 runs (5 atoms, 864 k-points, spin-polarised): 18 s (bands at 40 k-points) and 22 s (bands at 85 k-points) on 4 vCPUs (Intel Xeon).", "r²SCAN single point with band energies, 5 runs (5 atoms, 864 k-points, spin-polarised): from 12 s to 24 s (both of those: bands at 320 k-points) on 16 vCPUs (Intel Xeon), summing to 92 s.", "BoltzTraP2, band interpolation and Boltzmann transport, 4 runs (5 atoms, 21 bands): from 7 s (40 irreducible k-points) to 12 s (440 irreducible k-points) on 4 vCPUs (Intel Xeon), summing to 36 s.", "Together these used 30 vCPU-minutes."]}}